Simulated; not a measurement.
{"formula": "GdCmS3", "space_group": "Pnma", "property": "electric field gradients and quadrupole couplings", "method": {"name": "r²SCAN", "program": "dft", "known_error": "In our tests on 74 crystals, none a known magnet or with a U, 83 quadrupole couplings lay typically 10% from the measured ones, but small ones can be far off, and in four salts with nearly degenerate d orbitals Fe's Mössbauer splittings were mostly 1.6 to 3 times too large."}, "notes": ["The gradients are for atoms at rest. Vzz is the tensor's principal value of largest size. A coupling is the size of eQVzz/h, for the isotope's tabulated quadrupole moment Q (Stone, IAEA, INDC(NDS)-0833, 2021). A site's number counts its element's sites in the structure's order.", "Spin–orbit coupling is left out, which can move the gradients at and beside Gd and Cm. In our tests it moved some heavy elements' by next to nothing, and Bi's in Bi₂Se₃ by over half.", "The gradient at Gd is less sure than the known error says: in our tests on three metals, Gd's was 0.4 to 1.6 times the measured one.", "The gradients are those of the magnetic state, whose order, uneven filling of the orbitals or slight distortion can give a site a gradient or an asymmetry that the structure's symmetry forbids. Where it makes a site's atoms differ, the largest is given. An NQR line leaves out the hyperfine field of that order, which would split it.", "The remaining notes are on the crystal's structure and ground state.", "Nearly all the compounds of Cm from which the hull is built are copies of like elements' compounds, so a missing competing phase is likelier than usual.", "The gap in r²SCAN is typically 20 to 30% too narrow, by our tests.", "r²SCAN can choose the wrong magnetic order, or give one to a crystal that really has none."], "caution": "Some of these results are doubtful; see the notes after them.", "structure": {"cell": {"a": 7.397, "b": 3.973, "c": 15.368}, "sites": [["Gd", "4c", 0.2338, 0.25, 0.0431], ["Cm", "4c", 0.3573, 0.25, 0.7963], ["S", "4c", 0.1256, 0.25, 0.4339], ["S", "4c", 0.3503, 0.25, 0.2181], ["S", "4c", 0.4888, 0.25, 0.6073]], "relaxed_in": "r²SCAN", "starting_structure": "a guess, made by putting other elements into another crystal's structure, with its cell estimated from like compounds, by learned potentials and a fit to DFT's volumes"}, "values": {"sites": {"Gd": {"Vzz_1e21_V_per_m2": -6.94, "asymmetry": 0.5, "isotope": "155Gd", "quadrupole_coupling_size_MHz": 213, "highest_NQR_line_MHz": 111}, "Cm": {"Vzz_1e21_V_per_m2": null}, "S1": {"Vzz_1e21_V_per_m2": -2.69, "asymmetry": 0.76, "Vzz_axis": "towards a neighbouring Gd", "isotope": "33S", "quadrupole_coupling_size_MHz": 4.52, "highest_NQR_line_MHz": 2.47}, "S2": {"Vzz_1e21_V_per_m2": 3.38, "asymmetry": 0.85, "Vzz_axis": "along b", "isotope": "33S", "quadrupole_coupling_size_MHz": 5.67, "highest_NQR_line_MHz": 3.16}, "S3": {"Vzz_1e21_V_per_m2": -3.79, "asymmetry": 0.25, "Vzz_axis": "along b", "isotope": "33S", "quadrupole_coupling_size_MHz": 6.35, "highest_NQR_line_MHz": 3.21}}}, "ground_state": {"method": "r²SCAN", "program": "dft", "energy_above_hull_meV_per_atom": 0, "magnetic_order": "antiferromagnetic"}, "notes_on_the_results": {"notes": ["In 10²¹ V/m², Vzz comes out as −21.3 (asymmetry 0.22) at Cm. That isn't given as a value, since the f shell may be partly filled, and this calculation can't be relied on for which of its orbitals are filled.", "By Löwdin's projections, S1's p orbital along the axis of Vzz holds 1.61 electrons, and the two across it 1.56 each on average; S2's p orbital along the axis of Vzz holds 1.52 electrons, and the two across it 1.58 each on average; S3's p orbital along the axis of Vzz holds 1.63 electrons, and the two across it 1.56 each on average. These counts move charge from anions to cations, so they compare only between sites with like neighbours, and to about 0.03 electron. In our tests an imbalance of under 0.2 electron followed the gradient poorly.", "Where the asymmetry is near 1, Vzz's sign and axis say little."]}, "run_times": {"this_property": ["r²SCAN single point with electric field gradients (20 atoms, 100 k-points, spin-polarised): 99 s on 16 vCPUs (Intel Xeon).", "r²SCAN single point (20 atoms, 100 k-points, spin-polarised): 1.9 min on 16 vCPUs (Intel Xeon).", "Together these used 57 vCPU-minutes."]}}